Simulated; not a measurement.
{"formula": "AgCuIn10S16", "space_group": "P-4m2", "property": "relaxed structure and formation energy", "method": {"name": "r²SCAN", "program": "dft", "known_error": "On compounds other than oxides and halides in our tests, it missed measured formation enthalpies by 0.06 eV per atom and volumes by 1.6% on average. Its competing phases and elements may have used any of our builds. Put on one zero, their energies agreed within 0.13 meV per atom in nine of ten, but about one magnetic run in fifty ended in another state."}, "notes": ["A learned potential took the relaxation's first steps, and DFT finished it. No distortion of lower symmetry was looked for, except any that an order of spins or orbitals brings, so the crystal may be unstable against one.", "The hull is built from a list of measured and predicted phases of these elements, in the same method. Most of those were relaxed by a learned potential and then loosely by DFT, which in a few left the potential's cell as it was.", "In our tests the cohesive energies of 22 transition metals missed by 0.4 eV per atom on average, and a compound carries its elements' errors in proportion.", "A label such as In1 counts that element's sites, in the structure's order.", "The formation energy is relative to fcc Ag, fcc Cu, tetragonal In and orthorhombic S₈.", "Our list of phases has no other structure of this formula, so none was compared.", "The relaxed crystal is itself among the listed phases, one from the Materials Project.", "r²SCAN puts Cu's and Ag's filled d levels too high, so such a compound's gap is typically 0.6 to 1.1 eV too narrow, and can close."], "caution": "Some of these results are doubtful; see the notes after them.", "values": {"formation_energy_eV_per_atom": -0.733, "energy_above_hull_meV_per_atom": 0, "cohesive_energy_eV_per_atom": 3.52, "band_gap_eV": 0.22, "density_g_per_cm3": 4.82, "volume_Å3_per_atom": 22.53, "magnetic_order": "none", "dimensions_of_bonding": 3, "is_polar": false, "nearest_neighbours_Å": {"Cu–S": 2.34, "In–S": 2.5, "Ag–S": 2.51}, "neighbours": {"Ag": "4 S at 2.51 Å [AgS₄ tetrahedron]", "Cu": "4 S at 2.34 Å [CuS₄ tetrahedron]", "In1": "4 S (2 at 2.50 and 2 at 2.51 Å) [InS₄ tetrahedron]", "In2 and In3": "6 S at 2.57 to 2.73 Å [InS₆ octahedron, angles 82 to 95°]", "S1 and S4": "4 In at 2.50 to 2.73 Å", "S2": "1 Ag at 2.51 Å and 3 In at 2.57 Å", "S3": "1 Cu at 2.34 Å and 3 In at 2.60 Å"}, "shortest_distances_of_other_pairs_Å": {"In–In": 3.57}, "lowest_mixture_of_other_formulas": [{"formula": "AgIn5S8", "space_group": "F-43m", "share_of_atoms": 0.5, "formation_energy_eV_per_atom": -0.725, "structure_is_from": "the Materials Project"}, {"formula": "CuIn5S8", "space_group": "F-43m", "share_of_atoms": 0.5, "formation_energy_eV_per_atom": -0.738, "structure_is_from": "the Materials Project"}], "energy_above_that_mixture_meV_per_atom": -2}, "structure": {"cell": {"a": 7.633, "c": 10.828}, "sites": [["Ag", "1a", 0, 0, 0], ["Cu", "1c", 0.5, 0.5, 0.5], ["In", "2g", 0, 0.5, 0.2504], ["In", "4j", 0.2663, 0, 0.3746], ["In", "4k", 0.2423, 0.5, 0.863], ["S", "4j", 0.2311, 0, 0.6173], ["S", "4j", 0.2658, 0, 0.1373], ["S", "4k", 0.2483, 0.5, 0.623], ["S", "4k", 0.2661, 0.5, 0.1144]], "relaxed_in": "r²SCAN", "before_relaxation": {"source": "a calculated one from the Materials Project", "space_group": "P-4m2", "cell": {"a": 7.725, "c": 10.92}, "sites": [["Ag", "1a", 0, 0, 0], ["Cu", "1c", 0.5, 0.5, 0.5], ["In", "2g", 0, 0.5, 0.2504], ["In", "4j", 0.2643, 0, 0.3702], ["In", "4k", 0.2394, 0.5, 0.8671], ["S", "4j", 0.2311, 0, 0.6159], ["S", "4j", 0.2657, 0, 0.1337], ["S", "4k", 0.247, 0.5, 0.6262], ["S", "4k", 0.2682, 0.5, 0.1153]]}}, "notes_on_the_results": {"notes": ["Through its 4 S, Ag shares corners with 12 In. Through its 4 S, Cu shares corners with 12 In. Through its 4 S, In1 shares corners with 12 In (In–S–In 119 to 122°). Through its 6 S, In2 shares edges with 6 In, and corners with 1 Ag, 2 Cu and 3 In (In–S–In 119 to 121°). Through its 6 S, In3 shares edges with 6 In, and corners with 2 Ag, 1 Cu and 3 In (In–S–In 119 to 122°).", "No moments survive from a start with parallel spins.", "Whether the band gap is direct is left open, since the calculated cell is nearly 2 copies of a smaller one, whose bands it folds together."]}, "run_times": {"relaxation_and_ground_state": ["The learned potential PET-MAD, first guess at the structure, which DFT may not use (28 atoms): 19 s on 4 vCPUs (AMD EPYC).", "r²SCAN single point, 3 runs (28 atoms): from 34 s (36 k-points, light settings) to 64 s (64 k-points) on 4 vCPUs (AMD EPYC), summing to 2.6 min.", "r²SCAN single point (28 atoms, 36 k-points, spin-polarised, light settings): 22 s on 16 vCPUs (AMD EPYC).", "r²SCAN relaxation (28 atoms, 36 k-points, 5 steps): 26 s on 16 vCPUs (AMD EPYC).", "r²SCAN single point with band energies, 2 runs (28 atoms, 36 k-points): 26 s (bands at 24 k-points) and 46 s (bands at 64 k-points) on 16 vCPUs (AMD EPYC).", "r²SCAN single point with band energies (28 atoms, 36 k-points, bands at 5 k-points): 47 s on 4 vCPUs (AMD EPYC).", "Together these used 47 vCPU-minutes."]}}